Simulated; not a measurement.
{"formula": "CdFe2O4", "space_group": "Fd-3m", "property": "effective masses", "method": {"name": "r²SCAN+U without spin–orbit coupling or phonons, as the bare bands' conductivity masses, averaged over each edge's carriers at 300 K", "program": "The DFT code and BoltzTraP2 26.3.1"}, "notes": ["The distance to the next band is the least at one k-point, among the states within 0.1 eV of the edge.", "The masses are averaged over magnetic domains.", "The moments are held in their order, which a real crystal may have lost at 300 K. Another order, even of nearly the same energy, can halve or double a heavy mass.", "These masses can depend strongly on the U, and with the same U two codes differed by a quarter in one of our tests. Real carriers in such a crystal may hop as small polarons, which are left out.", "The remaining notes are on the crystal's structure and ground state.", "In our tests on oxides, the gap in r²SCAN with a U missed measured ones by 0.5 eV on average, and was about as often too wide as too narrow.", "r²SCAN+U can choose the wrong magnetic order, or give one to a crystal that really has none."], "caution": "Some of these results are doubtful; see the notes after them.", "structure": {"origin_choice": 2, "cell": {"a": 8.733}, "sites": [["Cd", "8a", 0.125, 0.125, 0.125], ["Fe", "16d", 0.5, 0.5, 0.5], ["O", "32e", 0.2673, 0.2673, 0.2673]], "relaxed_in": "r²SCAN+U (U = 2.5 eV on Fe)", "starting_structure": "a calculated one from the Materials Project"}, "values": {"electron_mass_mₑ": 18, "electron_density_of_states_mass_mₑ": 18, "effective_density_of_conduction_states_at_300_K_per_cm3": 1.9e+21, "distance_to_the_next_conduction_band_of_its_spin_eV": 0.0, "hole_mass_mₑ": 2.8, "hole_density_of_states_mass_mₑ": 8.7, "effective_density_of_valence_states_at_300_K_per_cm3": 6.5e+20, "distance_to_the_next_valence_band_of_its_spin_eV": 0.0}, "ground_state": {"method": "r²SCAN+U", "program": "dft", "energy_above_hull_meV_per_atom": 15, "magnetic_order": "antiferromagnetic"}, "notes_on_the_results": {"notes": ["The magnetic cell is twice as large as the crystal's primitive cell. That folds the bands, so the next band can be the same one, brought from another wavevector.", "The remaining notes are on the crystal's structure and ground state.", "In its magnetic order, a distortion strains the crystal by up to 0.5%, which is averaged out in the structure that is given."], "on_the_method": {"known_error": "We have no test on magnets or on bands as narrow as its electrons', whose masses depend strongly on the functional and the U, and whose real carriers often hop as small polarons."}}, "run_times": {"this_property": ["r²SCAN+U single point with band energies, 7 runs (28 atoms, 108 k-points, spin-polarised): from 16 s (bands at 2 k-points) to 3.2 min (bands at 320 k-points) on 16 vCPUs (AMD EPYC), summing to 11 min.", "BoltzTraP2, band interpolation and Boltzmann transport (28 atoms, 36 bands, 406 irreducible k-points): 22 s on 4 vCPUs (AMD EPYC).", "Together these used 2.9 vCPU-hours."]}}